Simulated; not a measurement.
{"formula": "Cd4Te3Se", "space_group": "Pmm2", "property": "refractive index and optical absorption", "method": {"name": "r²SCAN+rVV10 by independent particles, moved to HSE06's gap, without excitons, local fields, phonons or spin–orbit coupling", "program": "dft", "known_error": "In our tests on 54 crystals with direct gaps over 1.2 eV, it missed the refractive index measured below the gap by 3% on average, while Abbe numbers were about a quarter too high, and absorption near the edge was often only half the measured."}, "notes": ["If p, d or f levels of Te form a band edge, spin–orbit coupling mixes them, which can shrink the spread between polarisations.", "The onsets share the error of HSE06's gap. In our tests on 150 semiconductors to which it gave 1 to 4 eV, HSE06 missed the measured gap by 0.3 eV on average, and was up to about 1 eV too narrow in ionic ones.", "The remaining notes are on the crystal's structure and ground state.", "Without spin–orbit coupling, a narrow gap in r²SCAN+rVV10 of a compound of Sb, Te, Hg or Tl can be too wide as well as too narrow.", "With spin–orbit coupling a gap in r²SCAN+rVV10 is usually too narrow, so it needn't be nearer the real one than the gap without."], "caution": "Some of these results are doubtful; see the notes after them.", "values": {"refractive_index_at_long_wavelengths": 2.65, "electronic_permittivity": 7.01, "refractive_index_at_589_nm": 2.9, "refractive_index_at_589_nm_by_polarisation": {"along a": 2.88, "along b": 2.91, "along c": 2.92}, "birefringence_at_long_wavelengths": 0.006, "birefringence_at_589_nm": 0.042, "abbe_number": null, "onset_of_direct_absorption_at_1_per_μm_eV": 1.48, "onset_above_band_gap_eV": 0.09, "onset_of_direct_absorption_at_10_per_μm_eV": 2.85, "direct_absorption_at_589_nm_per_μm": 5.3, "efficiency_of_an_ideal_solar_cell_0.5_μm_thick_by_direct_absorption_percent": 29.9}, "structure": {"cell": {"a": 4.538, "b": 9.083, "c": 6.397}, "sites": [["Cd", "1a", 0, 0, 0], ["Cd", "1b", 0, 0.5, 0.0345], ["Cd", "2h", 0.5, 0.2619, 0.4997], ["Te", "1c", 0.5, 0, 0.2599], ["Te", "2g", 0, 0.258, 0.7591], ["Se", "1d", 0.5, 0.5, 0.2576]], "relaxed_in": "r²SCAN+rVV10", "starting_structure": "a calculated one from the Materials Project"}, "ground_state": {"method": "r²SCAN+rVV10", "program": "dft", "energy_above_hull_meV_per_atom": 8, "magnetic_order": "none"}, "notes_on_the_results": {"notes": ["Every transition is moved up by 0.41 eV, which makes the least direct gap 1.39 eV, as in HSE06. That is also its band gap.", "The transition across r²SCAN+rVV10's least direct gap, at Γ, is allowed: its Kane energy 2|p|²/m is 3.2 eV, as a mean over polarisations (9.5 along a, 0.00 along b and 0.00 along c). Another strong transition lies only 0.08 eV higher, and isn't counted.", "Some polarisation reaches 1 per μm at 1.43 eV, and at 1.52 eV all of them do, a spread of 0.09 eV. By axis, it is first reached at 1.43 eV along a, 1.49 eV along b and 1.52 eV along c.", "Up to 8 eV, the mean ε₂, smoothed, has peaks of 15 at 5.3 eV and 8.0 at 6.7 eV.", "Light of 589 nm lies above the direct gap, so the index there is the real part of a complex one, which we haven't tested and which can change fast with the wavelength. The mean index rises by 0.0858 from 656 to 486 nm, for an Abbe number of 22.2, which doesn't count, since the crystal absorbs at or near those wavelengths.", "Sunlight (AM1.5G) offers 33.2 mA/cm² above the band gap of 1.39 eV, of which a film 500 nm thick on a mirror, with no reflection at its front, absorbs 29.7. With only the radiative loss of a perfect absorber with that gap, a film's efficiency would be 29.9%.", "Spin–orbit coupling, which is left out, narrows the least direct gap by 0.24 eV, and may move the onsets by as much. The absorption at 589 nm could then be much stronger.", "The remaining notes are on the crystal's structure and ground state.", "Learned potentials relaxed some other structures of this formula and put them higher, and DFT didn't calculate them, so one may still be lower."]}, "run_times": {"this_property": ["HSE06 single point with band energies (8 atoms, 72 k-points, bands at 1 k-point): 79 s on 16 vCPUs (AMD EPYC).", "r²SCAN+rVV10 single point with independent-particle optics, 2 runs (8 atoms, 120 k-points): 27 s (1 k-point for the optics, 14 empty bands) and 5.9 min (46 empty bands) on 4 vCPUs (AMD EPYC).", "Together these used 47 vCPU-minutes."]}}